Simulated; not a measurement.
{"formula": "MgCd2ZnTe4", "space_group": "I-4", "property": "point defect", "of": {"defect": "Cd on Zn's site"}, "method": {"name": "HSE06 supercell at one k-point, with the atoms held where r²SCAN+rVV10 left them after a search in PBEsol, and corrected for its size", "program": "VASP 6.6.1, with our DFT code for the band gap and the permittivities, and pydefect 0.10.1 for the correction", "known_error": "This sort of defect wasn't checked systematically, but donors' levels deeper than 0.1 eV were 0.3 eV from measured ones on average, and anion vacancies' 0.5 eV."}, "notes": ["Charges from +2 to −2 were calculated, in a supercell of 48 atoms whose images lie 11.9 Å apart. There, at one mean-value k-point, away from Γ, VASP relaxed 13 defect structures with PBEsol, and then, with r²SCAN+rVV10, the best at each charge that the defect held. A relaxation stops, often at its first step in the second functional, once it is predicted to gain under 4 meV more in the first or 8 meV in the second, and that gain is counted. One that runs out of steps may have up to 50 meV left. The size correction (after Kumagai and Oba) uses a static permittivity of 9.5 to 9.6 by axis.", "An electron that might trap itself beside it wasn't sought. Only the nearest neighbours are listed, so longer bonds may be left out.", "The remaining notes are on the crystal's structure and ground state.", "The gap in r²SCAN+rVV10 is typically 20 to 30% too narrow, by our tests.", "With spin–orbit coupling a gap in r²SCAN+rVV10 is usually too narrow, so it needn't be nearer the real one than the gap without."], "structure": {"cell": {"a": 6.387, "c": 12.766}, "sites": [["Mg", "2a", 0, 0, 0], ["Cd", "2b", 0, 0, 0.5], ["Cd", "2c", 0, 0.5, 0.25], ["Zn", "2d", 0, 0.5, 0.75], ["Te", "8g", 0.2345, 0.2593, 0.8711]], "relaxed_in": "r²SCAN+rVV10", "starting_structure": "a calculated one from the Open Quantum Materials Database"}, "values": {"host_band_gap_eV": 2.14, "stable_charges": [0], "transition_levels": []}, "ground_state": {"method": "r²SCAN+rVV10", "program": "our DFT code", "energy_above_hull_meV_per_atom": 8, "magnetic_order": "none"}, "notes_on_the_results": {"notes": ["VASP then ran HSE06 on one of the defect's structures and on the perfect cell, with the atoms held. Those are the states that were stable in r²SCAN or might become so, and the hybrid hasn't tested any other charge. The valence-band top is the perfect cell's highest level, moved by r²SCAN's step from its k-point to the true top, and the gap of 2.1 eV is HSE06's by our DFT code. These values leave out spin–orbit coupling, which narrows the ground state's gap by 0.26 eV.", "The defect is neutral at every Fermi level, with no level found in the gap. No positive state was found to be stable in the gap. No negative state was found to be stable in the gap.", "Counting from the valence-band top, the study from r²SCAN+rVV10's energies, in the same gap, has no level in the gap.", "At a charge of 0, it has 4 Te at 2.80 Å, where Zn had 4 Te at 2.64 Å."]}, "run_times": {"this_property": ["Our DFT code, r²SCAN single point, 2 runs (8 atoms): 14 s (128 k-points) and 20 s (32 k-points) on 4 vCPUs.", "Our DFT code, r²SCAN single point with band energies (8 atoms, 32 k-points, bands at 49 k-points): 5 s on 16 vCPUs (AMD EPYC).", "Our DFT code, r²SCAN single point with band energies, 2 runs (8 atoms): 6 s (75 k-points, bands at 4 k-points) and 12 s (32 k-points, bands at 13 k-points) on 4 vCPUs.", "Our DFT code, HSE06 single point with band energies (8 atoms, 32 k-points, bands at 1 k-point): 43 s on 16 vCPUs (Intel Xeon).", "Our DFT code, r²SCAN DFPT Γ-point phonons, permittivity and Born charges with their ground state (8 atoms, 75 k-points, 7×7×7 k-mesh for the density and further k-points of its own for the field's response): 3.4 min on 4 vCPUs (Intel Xeon 6975P-C).", "pydefect, finite-size charge corrections, 12 runs: 2 s each on 4 vCPUs (Intel Xeon), summing to 24 s.", "Its runs, timed or not, include those on the perfect crystal, and the semilocal search for the defect's structures."]}}